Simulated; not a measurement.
{"formula": "Ag2GaS3", "space_group": "Cc", "property": "plasma frequency and Fermi velocity", "method": {"name": "r²SCAN", "program": "The DFT code and BoltzTraP2 26.3.1", "known_error": "In our tests on 28 metals, its plasma frequencies missed the measured ones by 13% in the median and were mostly too high, most of all in the magnets Fe and FeSn, at 1.7 and 2.6 times the measured."}, "notes": ["BoltzTraP2 interpolated the bands from 654 irreducible k-points. The sums over the Fermi surface are at 300 K, without spin–orbit coupling. The plasma frequency is Drude's, unscreened. All electrons are taken to have one mean free path λ, which isn't calculated. Correlations that make electrons heavier are left out."], "structure": {"cell": {"a": 6.794, "b": 12.171, "c": 6.678, "beta": 107.46}, "sites": [["Ag", "4a", 0, 0.0896, 0], ["Ag", "4a", 0.0071, 0.2523, 0.5009], ["Ga", "4a", 0.0191, 0.4218, 0.0123], ["S", "4a", 0.368, 0.4181, 0.1146], ["S", "4a", 0.3917, 0.2331, 0.6141], ["S", "4a", 0.3963, 0.0725, 0.149]], "relaxed_in": "r²SCAN", "starting_structure": "a calculated one from the Open Quantum Materials Database"}, "values": {"plasma_frequency_eV": 2.05, "rms_fermi_velocity_1e5_m_per_s": 2.34, "resistivity_times_mean_free_path_1e-16_ohm_m2": 29.9, "lowest_plasma_frequency_eV": 1.75, "highest_plasma_frequency_eV": 2.42, "resistivity_times_mean_free_path_along_best_axis_1e-16_ohm_m2": 20.8, "resistivity_times_mean_free_path_along_worst_axis_1e-16_ohm_m2": 43.6}, "ground_state": {"method": "r²SCAN", "program": "dft", "energy_above_hull_meV_per_atom": 76, "magnetic_order": "none"}, "notes_on_the_results": {"notes": ["The plasma frequency is 2.42 eV at 2° from the normal to the ab plane, 1.92 at 2° from a and 1.75 along b, with a root mean square of 2.05. On their own k-mesh, these sums have 0.65 states per eV and atom at the Fermi level.", "The resistivity times λ is 20.8 × 10⁻¹⁶ Ω m² at 8° from the normal to the ab plane, 34.0 at 8° from a and 43.6 along b, with a harmonic mean of 29.9."]}, "run_times": {"this_property": ["r²SCAN single point with band energies, 5 runs (12 atoms, 192 k-points): from 21 s (bands at 94 k-points) to 44 s (bands at 654 k-points) on 16 vCPUs (AMD EPYC), summing to 2.8 min.", "BoltzTraP2, band interpolation and Boltzmann transport, 3 runs (12 atoms): from 3 s (4 bands, 94 irreducible k-points) to 5 s (5 bands, 654 irreducible k-points) on 4 vCPUs (AMD EPYC), summing to 12 s.", "Together these used 46 vCPU-minutes."]}}